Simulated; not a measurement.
{"property": "XPS core-level shifts at a defect", "host": "monoclinic HfO₂", "formula": "HfO2", "space_group": "P2_1/c", "defect": "Y on a site of Hf next to an interstitial Cu", "symbol": "Y_Hf–Cu_i(-2)", "charge": -2, "series": ["Core-level shifts of Cu in monoclinic HfO₂", "Core-level shifts of Y in monoclinic HfO₂", "Core-level shifts of the host's atoms around a guest on a site of Hf next to an interstitial Cu in monoclinic HfO₂"], "method": "Every value is calculated by DFT, and not measured, in the plane-wave PAW program VASP 6.6.1. The cell has 144 sites, on a lattice from r²SCAN in our DFT code, with one mean-value k-point, a cutoff of 410 eV, a finer grid for the density than usual and the PAW files Cu, Hf_sv_GW, O and Y_sv. The start is the lowest state of this charge in an earlier search of many sites, shapes and spins, in r²SCAN and HSE06. Its relaxation is in the meta-GGA r²SCAN, as a closed shell. That state's bonds, charges and core levels are used to choose at most three atoms, within 5.5 Å of the defect. On that structure, r²SCAN, the screened hybrid HSE06 and the GGA PBEsol give each one's binding energy as the difference of two total energies (ΔSCF), without and with a whole core hole. Its electron leaves the cell, the valence electrons relax, and the atoms and the other core electrons are held. The hole has no spin, and there is no spin–orbit coupling. Such an energy holds a constant of the PAW file, so only its shift is given, from a reference in the same supercell. Our own code aligns each cell with the perfect one by its far atoms' core levels, and takes out the potential of a charged defect's images, as Kumagai and Oba's point charges (Phys. Rev. B 89, 195205) in the crystal's calculated static permittivity. Bader charges are from critic2, with the smooth valence density summed in the whole density's basins, so they can differ from all-electron ones. The warm-ups start from neutral atoms' density, which in a charged cell draws a harmless warning from VASP's mixer (BRMIX).", "definitions": "A positive shift is to a higher binding energy. It's that between two peaks of one sample, with one Fermi level, in the limit of few defects. A defect that moves the Fermi level also moves all the peaks together, which isn't counted. A charged defect's own potential is counted, with no screening by free carriers or by a nearby defect of the other sign. The initial-state part is from the Kohn–Sham core level in the ground state, and the screening part is the rest, which is negative where the electrons screen the hole better than at the reference. The final state is the one that an SCF with a closed shell reached, and there are no satellites, widths or intensities. Few atoms lie beside a dilute defect, so a shift doesn't show that its peak could be seen. A small v is a vacancy.", "lab_check": "This method missed its lab check, whose mark was a mean miss of 25%. On 36 shifts of a host's atom with one or two known bonds changed, r²SCAN's mean miss was 0.63 eV, or 56% of the measured shifts' mean size (59% in HSE06 and 52% in PBEsol). Of the 34 that were measured at 0.3 eV or more, it gave 33 the right sign and 1 almost no shift, but it gave the smaller shift of Si–H in silicon the wrong sign. All are lines of O, C, Si, Ge or As, so no metal's line was checked, and none was measured at a lone defect in a bulk crystal. They are of the same bond at a surface, at an interface or in a film, where its strain, screening and charge differ. Our shift was too large in 13 of the 14 where our defect was charged (mostly O–H), and too small in 15 of the 22 where it was neutral. On 6 shifts between two forms of a guest, mostly in heavily doped or implanted samples, r²SCAN's mean miss was 2.55 eV (89%), with every sign right. Most of that miss is from two shifts in SiO₂ between forms of opposite charge, which it made about 2.5 times too large.", "known_error": "In our tests in r²SCAN, a cell about twice as large moved 35 shifts at 16 charged defects by a mean 0.02 eV (1.5% of their mean size) and at most 0.08, and 12 shifts at 6 neutral ones by a mean 0.04 eV (6%) and at most 0.15, at a deep defect in silicon. A cutoff of 600 eV with harder PAW files for the light elements moved 20 shifts by a mean 0.01 eV (0.7%). Like atoms' core levels in the perfect cells differ by up to 0.04 eV, and mostly by under 0.01, so a shift of under 0.1 eV means little. Searching 61 defects again, with three times the random moves, found a lower state at 7 of their 183 stable charges (4%).", "lines": [{"line": "Cu 2p", "atom": "Cu1", "which": "the defect's own Cu", "neighbours_in_r²SCAN": "4 O at 1.94 to 2.47 Å and 5 Hf at 2.55 to 2.82 Å", "Bader_charge_in_r²SCAN_e": -0.04, "against": "the line of Cu_Hf(-3) in the same crystal", "shift_eV": {"r²SCAN": 2.27, "HSE06": 2.23, "PBEsol": 2.14}, "agreement_between_methods": "The three methods agree on the sign. They span 0.13 eV, or 6% of their mean size.", "parts_in_r²SCAN_eV": {"initial_state": 2.98, "screening": -0.71}, "alignment_and_images_included_in_r²SCAN_eV": 0.35, "reference_sites_in_r²SCAN": [{"neighbours": "4 O at 1.96 to 2.48 Å", "Bader_charge_e": 0.78}]}, {"line": "Y 3d", "atom": "Y2", "which": "the defect's own Y", "neighbours_in_r²SCAN": "7 O at 2.15 to 2.36 Å", "Bader_charge_in_r²SCAN_e": 2.22, "against": "the line of Y_Hf(-1) in the same crystal", "shift_eV": {"r²SCAN": -0.1, "HSE06": -0.09, "PBEsol": -0.12}, "agreement_between_methods": "The three methods don't settle the sign, as at least one is within 0.1 eV of zero. They span 0.03 eV, or 29% of their mean size.", "parts_in_r²SCAN_eV": {"initial_state": 0.0, "screening": -0.1}, "alignment_and_images_included_in_r²SCAN_eV": -0.07, "reference_sites_in_r²SCAN": [{"neighbours": "7 O at 2.16 to 2.35 Å", "Bader_charge_e": 2.23}]}, {"line": "O 1s", "atom": "O4", "which": "the O whose bonds the defect changes most, or one of several such, which is on or near a site of its own, 2.0 Å from the nearest part of the defect", "neighbours_in_r²SCAN": "1 Cu at 2.00 Å, 2 Hf at 2.07 to 2.12 Å and 1 Y at 2.31 Å", "Bader_charge_in_r²SCAN_e": -1.28, "against": "the line of O on the same kind of site in the perfect crystal", "shift_eV": {"r²SCAN": -0.85, "HSE06": -0.89, "PBEsol": -0.75}, "shift_from_the_mean_line_of_all_its_sites_eV": {"r²SCAN": -1.1, "HSE06": -1.15, "PBEsol": -0.99}, "agreement_between_methods": "The three methods agree on the sign. They span 0.14 eV, or 17% of their mean size.", "parts_in_r²SCAN_eV": {"initial_state": -0.41, "screening": -0.44}, "alignment_and_images_included_in_r²SCAN_eV": -0.3, "reference_sites_in_r²SCAN": [{"share": 0.5, "neighbours": "4 Hf at 2.14 to 2.25 Å", "Bader_charge_e": -1.36, "shift_from_the_mean_eV": 0.24}, {"is_this_atom's": true, "share": 0.5, "neighbours": "3 Hf at 2.04 to 2.14 Å", "Bader_charge_e": -1.3, "shift_from_the_mean_eV": -0.24}]}], "structure_in_r²SCAN": {"shape": "One Cu lies between the sites, with 4 O at 1.94 to 2.47 Å and 5 Hf at 2.55 to 2.82 Å. One Y lies on a 7-fold site of Hf, with 7 O at 2.15 to 2.36 Å. Those two atoms are 2.96 Å apart.", "largest_force_eV_per_Å": 0.02, "triplet_above_the_closed_shell_at_this_structure_and_k_point_eV": 1.52, "nearest_and_most_shifted_atoms": {"columns": "atom, x, y and z (Å from the defect's middle), Bader charge (e), and initial-state shift (eV; Cu 2p, Hf 4f, O 1s and Y 3d) from its own site in the perfect crystal, or for one of the defect's own atoms from its reference", "rows": ["Cu1 -0.079 0.203 -1.464 -0.04 +2.98", "Y2 0.080 -0.203 1.464 +2.22 +0.00", "O3 -1.244 1.757 -1.400 -1.30 +0.26", "O4 -0.998 -1.169 -0.335 -1.28 -0.41", "O5 -1.143 -1.785 2.265 -1.30 -0.79", "O6 -1.774 0.895 1.129 -1.32 -0.61", "O7 0.807 1.337 2.926 -1.37 -0.53", "O8 1.738 -1.385 0.392 -1.38 -0.63", "O9 1.277 -1.305 3.136 -1.37 -0.50", "O10 1.216 1.455 0.218 -1.37 -0.41", "O11 1.754 1.418 -2.472 -1.35 -0.53", "Hf12 1.004 -0.200 -3.741 +2.47 -0.81", "Hf13 0.543 -2.288 -1.260 +2.47 -0.76", "Hf14 -2.536 0.174 -0.660 +2.58 -0.40", "O15 -0.139 -1.872 -3.223 -1.30 -0.36", "O16 -0.754 0.883 -4.054 -1.31 -0.26", "Hf17 2.663 0.196 -0.812 +2.56 -0.68", "O18 2.333 -1.308 -2.273 -1.36 -0.68", "O19 3.956 1.722 -1.475 -1.30 -0.61"]}, "references": {"Cu_Hf(-3)": "One Cu lies 0.73 Å from a 7-fold site of Hf, with 4 O at 1.96 to 2.48 Å.", "Y_Hf(-1)": "One Y lies on a 7-fold site of Hf, with 7 O at 2.16 to 2.35 Å."}, "primitive_cell_Å": ["5.1136 0.0000 -0.0068", "0.0000 5.1816 0.0000", "-0.8647 0.0000 5.2237"], "supercell_matrix": [[-1, 2, -1], [1, 2, 1], [2, -1, -1]], "nearest_image_Å": 12.4}, "run_times": ["r²SCAN relaxation in VASP, with core levels and a triplet's single point, 3 runs (144 to 145 atoms): 803 to 3,014 s each on 16 vCPUs (AMD EPYC, Intel Xeon).", "r²SCAN relaxation of the perfect cell in VASP, with core levels (144 atoms): 401 s on 16 vCPUs (AMD EPYC).", "r²SCAN single point in VASP, and its Bader charges in critic2, 4 runs (144 to 145 atoms): 322 to 543 s each on 16 vCPUs (AMD EPYC, Intel Xeon).", "r²SCAN single points without a core hole and with each, in VASP, from a semilocal warm-up, 4 runs (144 to 145 atoms): 464 to 2,265 s each on 16 vCPUs (AMD EPYC, Intel Xeon).", "HSE06 single point without a core hole, in VASP, from a semilocal warm-up, 4 runs (144 to 145 atoms): 1,545 to 2,213 s each on 16 vCPUs (AMD EPYC, Intel Xeon).", "HSE06 single point with a core hole, in VASP, from a semilocal warm-up, 7 runs (144 to 145 atoms): 1,078 to 2,576 s each on 16 vCPUs (AMD EPYC, Intel Xeon).", "PBEsol single points without a core hole and with each, in VASP, from a semilocal warm-up, 4 runs (144 to 145 atoms): 318 to 1,189 s each on 16 vCPUs (AMD EPYC, Intel Xeon).", "PBEsol single point without a core hole, in VASP, from a semilocal warm-up (144 atoms): 178 s on 16 vCPUs (AMD EPYC)."]}